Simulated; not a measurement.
{"formula": "LaIrPdSi2", "space_group": "I-4m2", "property": "optical response and colour of a metal", "method": {"name": "r²SCAN", "program": "dft", "known_error": "In our tests on 21 metals, its reflectance near 633 nm missed the measured one by 4 percentage points in the median, but by 19 to 28 in copper, TiN and AuAl₂, and in an earlier test by 38 in VN."}, "notes": ["The spectrum is that of independent particles, without local fields or spin–orbit coupling. The free electrons' damping isn't calculated, but taken as 0.1 eV. The transitions between bands are smeared by 0.1 eV, and their lifetimes, which would smooth peaks and dips, are left out.", "A reflectance is a flat surface's at normal incidence, and the colour is that of its mirror reflection in daylight. They and ε are means over polarisations. The film is free-standing and has that mean ε, and the sunlight is AM1.5G. The sphere is far smaller than the wavelength, and a value for a range is a mean over photon energy.", "r²SCAN misplaces the f levels of La, so the transitions from or to them are unreliable.", "The lowest plasmon is taken as the first energy at which ε₁ rises through zero with an ε₂ under 2, or under 5 if that zero is sharp. The strongest peak of energy loss can lie far higher. Over 8 eV ε₁ often grazes zero, so the plasmon can be many eV wide, and another zero could have counted. Its energy hasn't been tested against measurement."], "structure": {"cell": {"a": 4.19, "c": 10.201}, "sites": [["La", "2a", 0, 0, 0], ["Ir", "2c", 0, 0.5, 0.25], ["Pd", "2d", 0, 0.5, 0.75], ["Si", "4e", 0, 0, 0.3751]], "relaxed_in": "r²SCAN", "starting_structure": "a calculated one from the Open Quantum Materials Database"}, "values": {"unscreened_plasma_energy_of_free_electrons_eV": 3.79, "polarisation_of_plasmon_and_onset": "none, as they are those of the mean ε", "lowest_plasmon_eV": 16.03, "interband_onset_eV": null, "reflectance_percent": {"450 nm": 37, "550 nm": 51, "633 nm": 51, "650 nm": 50}, "permittivity_at_633_nm": {"ε1": 0.16, "ε2": 15}, "interband_ε2": {"0.5 eV": 69, "0.75 eV": 48, "1 eV": 29, "1.25 eV": 22, "1.5 eV": 16, "2 eV": 15, "3 eV": 8.3, "5 eV": 8.4}, "colour_CIELAB": {"L*": 76, "a*": -4, "b*": 13, "C*": 13}, "sunlight_absorbed_by_an_opaque_piece_percent": 44, "daylight_through_a_10_nm_film_percent": 33, "width_of_hyperbolic_range_eV": 0.0, "absorption_of_a_small_sphere_in_water_um2_per_um3": {"400 to 700 nm": 21, "700 to 1350 nm": 7.1}, "mean_interband_ε2_from_800_to_2500_nm": 34}, "ground_state": {"method": "r²SCAN", "program": "dft", "energy_above_hull_meV_per_atom": 72, "magnetic_order": "none"}, "notes_on_the_results": {"notes": ["The mean ε₁ first rises through zero at 1.84 eV, but with an ε₂ of 14 that is too damped to count as a plasmon. The lowest zero that is sharp, or has little loss, is the plasmon at 16.03 eV.", "The mean ε₂ of the transitions between bands is already over 1 at 0.3 eV, the lowest energy that is looked at, so no onset is given. A clear window, in which it stays under 1 just above the plasmon, is looked for only where the plasmon lies under 5 eV.", "At 633 nm, by axis, ε is 2.4 + 17i across c and −4.4 + 11i along c. Depending on the polarisation, it reflects 49% across c and 54% along c, a contrast of 5 points.", "The absorption of a small sphere of it in water has no strong, clear peak between 0.5 and 5 eV, but rises to 45 μm² per μm³ by 5 eV. The sphere's plasmon needs ε₁ near −3.5 and a small ε₂.", "From 1.69 eV to 2.15 eV, ε₁ is negative for one polarisation and positive for another, and that is the widest of several such stretches. But to count as hyperbolic it has to be larger in size than ε₂ in both, and no such range is 0.05 eV wide. Within that stretch it comes nearest at 1.84 eV, where ε is 3.3 + 15i across c and −6.6 + 12i along c."]}, "run_times": {"this_property": ["r²SCAN single point with independent-particle optics (5 atoms, 864 k-points, 77 bands, k·p interpolation between the k-points): 75 s on 4 vCPUs (AMD EPYC)."]}}